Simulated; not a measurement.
{"formula": "CaSc2S4", "space_group": "Pnma", "property": "point defect", "of": {"defect": "Ca on Sc's site", "site": ["Sc", "4c", 0.0574, 0.25, 0.3879]}, "method": {"name": "HSE06 supercell at one k-point, with the atoms held where r²SCAN left them after a search in PBEsol, and corrected for its size", "program": "VASP 6.6.1, with our DFT code for the band gap and the permittivities, and pydefect 0.10.1 for the correction", "known_error": "This sort of defect wasn't checked systematically, but donors' levels deeper than 0.1 eV were 0.3 eV from measured ones on average, and anion vacancies' 0.5 eV; it binds localised holes less deeply than our study in r²SCAN, by up to 2 eV in the widest gaps."}, "notes": ["Only the nearest neighbours are listed, so longer bonds may be left out.", "A shallow level's depth isn't the hybrid's own, since the model takes its mass and permittivity from the study in r²SCAN.", "The remaining notes are on the crystal's structure and ground state.", "The gap in r²SCAN is typically 20 to 30% too narrow, by our tests."], "structure": {"cell": {"a": 11.541, "b": 3.735, "c": 13.491}, "sites": [["Ca", "4c", 0.2399, 0.25, 0.1668], ["Sc", "4c", 0.0574, 0.25, 0.3879], ["Sc", "4c", 0.0857, 0.25, 0.9033], ["S", "4c", 0.0916, 0.25, 0.5748], ["S", "4c", 0.298, 0.25, 0.831], ["S", "4c", 0.3747, 0.25, 0.533], ["S", "4c", 0.4668, 0.25, 0.285]], "relaxed_in": "r²SCAN", "starting_structure": "a measured one from the Crystallography Open Database"}, "values": {"host_band_gap_eV": 2.27, "stable_charges": [0, -1], "further_charges_may_be_stable": true, "transition_levels": [{"charges": "0/-1", "above_valence_band_eV": 0.03, "below_conduction_band_eV": 2.24, "kind": "shallow acceptor"}]}, "ground_state": {"method": "r²SCAN", "program": "our DFT code", "energy_above_hull_meV_per_atom": 0, "magnetic_order": "none"}, "notes_on_the_results": {"notes": ["Charges from +1 to −1 were calculated, in a supercell of 84 atoms whose images lie 11.2 Å apart. There, at one mean-value k-point, away from Γ, VASP relaxed ten defect structures with PBEsol, and then, with r²SCAN, the best at each charge that the defect held. A relaxation stops, often at its first step in the second functional, once it is predicted to gain under 4 meV more in the first or 8 meV in the second, and that gain is counted. One that runs out of steps may have up to 50 meV left. The size correction (after Kumagai and Oba) uses a static permittivity of 17.9 to 20.0 by axis. Of two sites it is on the one that is lowest at a charge of −1, by 0.16 eV in PBEsol. Its other charges were started only there, and on another site its levels may differ.", "VASP then ran HSE06 on three of the defect's structures and on the perfect cell, with the atoms held. Those are the states that were stable in r²SCAN or might become so, and the hybrid hasn't tested any other charge. The valence-band top is the perfect cell's highest level, moved by r²SCAN's step from its k-point to the true top, and the gap of 2.3 eV is HSE06's by our DFT code.", "As the Fermi level rises through the gap, the defect's charge goes from 0 to −1. (0/−1) is shallow: no deeper state of its hole was found, and a hydrogen-like model with a calculated band mass of 0.79 free-electron masses binds it by roughly 0.03 eV. No positive state was found to be stable in the gap (but no starting structure put a second hole into the first one's distortion).", "Counting from the valence-band top, the study from r²SCAN's energies, in the same gap, has (0/−1) at 0.11 eV. That study's energy at a charge of 0 isn't plain r²SCAN's, whose self-interaction tends to spread a carrier. The trapped hole's energy is taken from its orbital, as calculated in the same structure without that carrier.", "At a charge of −1, it has 6 S at 2.69 to 2.77 Å, where Sc had 6 S at 2.55 to 2.62 Å."]}, "run_times": {"this_property": ["Our DFT code, r²SCAN single point (28 atoms, 20 k-points): 19 s on 4 vCPUs (Intel Xeon 6975P-C).", "Our DFT code, HSE06 single point with band energies (28 atoms, 24 k-points, bands at 2 k-points): 3.5 min on 32 vCPUs (AMD EPYC).", "Our DFT code, r²SCAN single point with band energies (28 atoms, 48 k-points, bands at 4 k-points): 11 s on 16 vCPUs (AMD EPYC).", "Our DFT code, r²SCAN DFPT Γ-point phonons, permittivity and Born charges with their ground state (28 atoms, 24 k-points, further k-points of its own for the field's response): 3.0 min on 16 vCPUs (AMD EPYC).", "pydefect, finite-size charge corrections, 20 runs: 2 to 4 s each on 4 vCPUs, summing to 44 s.", "Its runs, timed or not, include those on the perfect crystal, and the semilocal search for the defect's structures."]}}